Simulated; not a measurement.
{"formula": "AgAuC4S4O12F12", "space_group": "C2/c", "property": "band gap", "method": {"name": "HSE06, without phonons or spin–orbit coupling, but for the values that name the coupling", "program": "dft", "known_error": "In our tests on 80 compounds of Cu or Ag, HSE06 missed the measured gap by 0.35 eV on average, and was usually too narrow."}, "notes": ["The change that spin–orbit coupling makes to the gap is from HSE06 made self-consistent with it.", "Coordinates of k are in the reciprocal axes of the conventional cell."], "caution": "The crystal's structure or ground state is in some doubt; see the notes after the results.", "values": {"band_gap_eV": 2.0, "gap_type": "indirect", "valence_top_at": "zone-boundary point k = (0.5, 0.5, 0)", "conduction_bottom_at": "zone-boundary point k = (1, 0, 0)", "least_direct_gap_eV": 2.04, "least_direct_gap_at": "zone-boundary point k = (0.5, 0.5, 0)", "band_gap_with_spin_orbit_eV": 2.01, "least_direct_gap_with_spin_orbit_eV": 2.04}, "structure": {"cell": {"a": 21.672, "b": 4.787, "c": 17.236, "beta": 101.89}, "sites": [["Ag", "4e", 0, 0.3502, 0.25], ["Au", "4a", 0, 0, 0], ["C", "8f", 0.171, 0.2192, 0.9078], ["C", "8f", 0.1732, 0.1799, 0.6468], ["S", "8f", 0.0846, 0.1593, 0.8811], ["S", "8f", 0.0925, 0.3315, 0.6265], ["O", "8f", 0.0542, 0.4273, 0.878], ["O", "8f", 0.0523, 0.0656, 0.6091], ["O", "8f", 0.0773, 0.0118, 0.4533], ["O", "8f", 0.0859, 0.4924, 0.0582], ["O", "8f", 0.0755, 0.0077, 0.3104], ["O", "8f", 0.0867, 0.4467, 0.7015], ["F", "8f", 0.1858, 0.3774, 0.9719], ["F", "8f", 0.1881, 0.348, 0.8472], ["F", "8f", 0.1878, 0.0884, 0.5801], ["F", "8f", 0.2004, 0.0247, 0.4204], ["F", "8f", 0.1763, -0.0296, 0.6977], ["F", "8f", 0.2135, 0.6213, 0.178]], "relaxed_in": "r²SCAN+rVV10", "starting_structure": "a calculated one from the Materials Cloud three-dimensional crystals database, as copied in the data set Massive Atomic Diversity"}, "ground_state": {"method": "r²SCAN+rVV10", "program": "dft", "energy_above_hull_meV_per_atom": 193, "band_gap_eV": 0.74, "band_gap_with_spin_orbit_eV": 0.72, "magnetic_order": "none"}, "notes_on_the_results": {"notes": ["The remaining notes are on the crystal's structure and ground state.", "The crystal's relaxation moved far from the starting structure."]}, "run_times": {"this_property": ["HSE06 single point with band energies, 2 runs (68 atoms): 36 s (5 k-points, bands at 2 k-points) and 68 s (15 k-points, bands at 6 k-points) on 32 vCPUs (AMD EPYC).", "HSE06+SOC single point with band energies (68 atoms, 5 k-points, bands at 2 k-points): 4.2 min on 32 vCPUs (AMD EPYC).", "Together these used 3.2 vCPU-hours."]}}